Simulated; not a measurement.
{"formula": "LiBaGdO3", "space_group": "Cmcm", "property": "band gap and magnetic moments under pressure", "method": {"name": "r²SCAN, from cells of slightly less and more volume with the shape and atoms relaxed, at 0 K", "program": "dft", "known_error": "In our tests of r²SCAN on nine mostly stiff crystals without moments, the gap's dE/d ln V was on average 1.0 eV from the measured one and its dE/dP 7 meV per GPa, though a soft crystal's error per GPa can be many times that, and those tests say nothing of a magnet's slopes."}, "notes": ["The remaining notes are on the crystal's structure and ground state.", "The gap in r²SCAN is typically 20 to 30% too narrow, by our tests.", "r²SCAN can choose the wrong magnetic order, or give one to a crystal that really has none."], "caution": "Some of these results are doubtful; see the notes after them.", "values": {"gap_slope_with_pressure_meV_per_GPa": -9.0, "gap_slope_with_log_volume_eV": 0.84, "least_direct_gap_slope_with_log_volume_eV": 0.7, "log_moment_slope_with_log_volume": 0.02, "hydrostatic_bulk_modulus_GPa": 93.6}, "structure": {"cell": {"a": 3.531, "b": 11.575, "c": 8.844}, "sites": [["Li", "4c", 0, 0.4687, 0.25], ["Ba", "4c", 0, 0.7422, 0.25], ["Gd", "4a", 0, 0, 0], ["O", "4c", 0, 0.0587, 0.25], ["O", "8f", 0, 0.3795, 0.0708]], "relaxed_in": "r²SCAN", "starting_structure": "a guess, made by putting other elements into another crystal's structure, and relaxing or resizing it with learned potentials"}, "ground_state": {"method": "r²SCAN", "program": "dft", "energy_above_hull_meV_per_atom": 0, "band_gap_eV": 3.38, "magnetic_order": "antiferromagnetic"}, "notes_on_the_results": {"notes": ["With 2% less and more volume (steps of 0.02 in ln V), and the shape and atoms relaxed, in the same magnetic order, the pressure changes by +1.95 and −1.79 GPa, which is a bulk modulus of 93.6 GPa. Each 1% of volume changes a by 0.25%, b by 0.44% and c by 0.30%.", "The r²SCAN gap changes by −19 meV when squeezed and by +14 meV when stretched, so dE/d ln V is 0.84 eV and dE/dP is −9.0 meV per GPa.", "The least direct gap changes by −17 meV when squeezed and by +11 meV when stretched, so its dE/d ln V is 0.70 eV and its dE/dP is −7.5 meV per GPa.", "The integral of the spin density's size, which is 1.18 μB per atom, changes by −0.04% when squeezed and by +0.04% when stretched, so d ln m/d ln V is 0.02.", "A slope of under 1 eV in the volume is within the method's error, so even its sign is unsure."]}, "run_times": {"this_property": ["r²SCAN relaxation in a fixed cell, 7 runs (24 atoms, 120 k-points, spin-polarised): from 19 s (4 steps) to 1.8 min (5 steps) on 16 vCPUs, summing to 5.6 min.", "r²SCAN single point with band energies, 3 runs (24 atoms, 120 k-points, bands at 58 k-points, spin-polarised): 17 to 69 s each on 16 vCPUs, summing to 1.7 min.", "Together these used 2.0 vCPU-hours."]}}